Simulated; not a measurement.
{"formula": "Tb3GaO6", "space_group": "Cmc2_1", "property": "orbital make-up of the electronic states", "method": {"name": "r²SCAN, with Löwdin's projections of the states", "program": "our DFT code", "known_error": "In our tests on 61 crystals, our DFT code and VASP agreed within 0.05 eV on a centre and 1 point on a share nine times in ten, but another choice of orbitals often changes a share by 10 to 60% of itself, and typically moves a centre by 0.1 eV, or by 0.3 for an early metal's d and 0.7 for a metal's p."}, "notes": ["Our DFT code projects the states on free atoms' orbitals, made orthogonal by Löwdin's method, and our own script averages over energy, so counts and shares are approximate.", "A shell's centre is the mean energy of the middle 80% of its filled states, over all its element's atoms, and its marks are the means around their 10% and 90% points. Its count includes its share of the bonds, so a formally empty shell has one too.", "What a shell has below the lowest energy that is counted, as in the 2s bands of N, O and F, is left out, so its count can be short.", "Energies are from the valence-band top, and states are counted down to −12 eV, or −17 for Ga 4s. A shell may have gaps between its marks, so its centre is a mean and needn't be a level. Weight in a distant band can pull a mark far out, and the centre too.", "The shares of the highest filled and the lowest empty state are means over any states that are degenerate with them. Those within 0.3 eV can differ, since a flatter band nearby can outweigh that state.", "The d shell of Tb is wide enough to take in part of the neighbours' states, so its weight in the filled states can be too high.", "The remaining notes are on the crystal's structure and ground state.", "Tb is calculated as trivalent, with its 4f electrons held in the core, so their moment and levels are left out. Its PAW file is pslibrary's, regenerated with an added f projector that was set by agreement with VASP.", "Tb's filled 4f level can really lie above the anions' bands, and narrow the gap greatly.", "The gap in r²SCAN is usually too narrow, unless a real 4f level lies inside it."], "caution": "Some of these results are doubtful; see the notes after them.", "structure": {"cell": {"a": 8.885, "b": 11.135, "c": 5.429}, "sites": [["Tb", "4a", 0, 0.1026, 0], ["Tb", "8b", 0.1929, 0.3946, 0.0473], ["Ga", "4a", 0, 0.3071, 0.5786], ["O", "4a", 0, 0.2841, 0.2439], ["O", "4a", 0, 0.4606, 0.7187], ["O", "8b", 0.1573, 0.237, 0.7549], ["O", "8b", 0.1601, 0.0158, 0.2747]], "relaxed_in": "r²SCAN", "starting_structure": "a measured one from the Crystallography Open Database"}, "values": {"filled_shells": {"Tb 5d": {"electrons_per_atom": 1.2, "centre_eV": -2.29, "lower_mark_eV": -3.8, "upper_mark_eV": -1.0}, "Ga 4s": {"electrons_per_atom": 0.5, "centre_eV": -5.14, "lower_mark_eV": -7.0, "upper_mark_eV": -3.9}, "Ga 4p": {"electrons_per_atom": 0.8, "centre_eV": -3.02, "lower_mark_eV": -3.8, "upper_mark_eV": -1.6}, "O 2p": {"electrons_per_atom": 4.9, "centre_eV": -1.73, "lower_mark_eV": -3.6, "upper_mark_eV": -0.5}}, "shares_within_0.3_eV_of_the_valence_band_top_percent": {"O 2p": 94, "Tb 5d": 3, "the rest": 3}, "shares_within_0.3_eV_of_the_conduction_band_bottom_percent": {"Ga 4s": 16, "O 2p": 13, "Tb 5d": 5, "Ga 4p": 2, "the rest": 62}, "shares_of_the_highest_filled_state_percent": {"O 2p": 95, "Tb 5d": 2, "the rest": 2}, "shares_of_the_lowest_empty_state_percent": {"Ga 4s": 16, "O 2p": 10, "Tb 5d": 3, "Ga 4p": 2, "the rest": 69}}, "ground_state": {"method": "r²SCAN", "program": "our DFT code", "energy_above_hull_meV_per_atom": 0, "magnetic_order_without_4f_moments": "none"}, "notes_on_the_results": {"notes": ["The rest of the states lies in shells that aren't named, such as most elements' outer s, or in no orbital, as between the atoms. At the conduction-band bottom it is so large that the named shells are a poor description. Most metals' empty p shells aren't projected on, so their neighbours' counts and shares take in part of that weight."]}, "run_times": {"this_property": ["Our DFT code, r²SCAN single point with density of states (20 atoms, 80 k-points, 640-point k-mesh for the density of states): 51 s on 16 vCPUs (AMD EPYC)."]}}